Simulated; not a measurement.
{"formula": "Sc4AsP2", "space_group": "Cmcm", "property": "magnetic moments under pressure", "method": {"name": "r²SCAN, from cells of slightly less and more volume with the shape and atoms relaxed, at 0 K", "program": "dft", "known_error": "In our tests of r²SCAN on three strongly magnetic metals, the net moment's fall with pressure was within 12% of the measured one in two of them, but three times too small in YFe₂, and in 29 crystals whose d ln m/d ln V was 1 or more, another meta-GGA found no magnetic order in half, and typically differed by a factor of two in the rest."}, "caution": "The crystal's structure or ground state is in some doubt; see the notes after the results.", "values": {"log_moment_slope_with_log_volume": 0.81, "hydrostatic_bulk_modulus_GPa": 91.2}, "structure": {"cell": {"a": 3.754, "b": 12.257, "c": 12.266}, "sites": [["Sc", "4a", 0, 0, 0], ["Sc", "4c", 0, 0.4537, 0.25], ["Sc", "8f", 0, 0.2687, 0.6203], ["As", "4c", 0, 0.11, 0.25], ["P", "8f", 0, 0.3658, 0.063]], "relaxed_in": "r²SCAN", "starting_structure": "a calculated one from the Alexandria database"}, "ground_state": {"method": "r²SCAN", "program": "dft", "energy_above_hull_meV_per_atom": 29, "magnetic_order": "antiferromagnetic"}, "notes_on_the_results": {"notes": ["With 2% less and more volume (steps of 0.02 in ln V), and the shape and atoms relaxed, in the same magnetic order, the pressure changes by +1.90 and −1.75 GPa, which is a bulk modulus of 91.2 GPa. Each 1% of volume changes a by 0.31%, b by 0.34% and c by 0.35%.", "The integral of the spin density's size, which is 0.12 μB per atom, changes by −1.62% when squeezed and by +1.62% when stretched, so d ln m/d ln V is 0.81.", "The remaining notes are on the crystal's structure and ground state.", "Only some starts reach its moments, and DFT often gives such a metal moments that the real one lacks, so this one's may not be real."]}, "run_times": {"this_property": ["r²SCAN relaxation in a fixed cell, 6 runs (28 atoms, 162 k-points, spin-polarised): from 45 s (3 steps) to 2.3 min (4 steps) on 16 vCPUs, summing to 9.8 min."]}}